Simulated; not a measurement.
{"formula": "Cu2AuF8", "space_group": "C2/m", "property": "relaxed structure and formation energy", "method": {"name": "r²SCAN+U+rVV10 (U = 3 eV on Cu)", "program": "our DFT code", "known_error": "On oxides, oxysalts and halides of mono- and divalent Cu in our tests, each left out of the fit of its elements' energies, it missed measured formation enthalpies by 0.02 eV per atom on average. Its competing phases and elements may have used any of our builds. Put on one zero, their energies agreed within 0.13 meV per atom in nine of ten, but about one magnetic run in fifty ended in another state."}, "notes": ["The values with spin–orbit coupling rest on a further run, with no atom moved and the spins started along c. All the others leave it out. In our tests on six compounds, our DFT code and VASP differed by 0.01 eV per atom on average in the coupling's effect on the formation energy.", "The hull is built from a list of measured and predicted phases of these elements, in the same method. Most of those were relaxed by a learned potential and then loosely by DFT, which in a few left the potential's cell as it was.", "The energies of the metals with a U, and of O₂, F₂ and Cl₂, each have a shift that is fitted to measured formation enthalpies.", "A label such as F1 counts that element's sites, in the structure's order.", "The formation energy is relative to Cu's fitted energy, fcc Au and F₂'s fitted energy.", "Our list of phases has no other structure of this formula, so none was compared.", "r²SCAN+U+rVV10 can choose the wrong magnetic order, or give one to a crystal that really has none."], "caution": "Some of these results are doubtful; see the notes after them.", "structure": {"cell": {"a": 8.894, "b": 4.951, "c": 8.787, "beta": 132.8}, "sites": [["Cu", "4i", 0.0826, 0, 0.4045], ["Au", "2a", 0, 0, 0], ["F", "4i", 0.167, 0, 0.6753], ["F", "4i", 0.3302, 0, 0.49], ["F", "8j", -0.0255, 0.2462, 0.1497]], "relaxed_in": "r²SCAN+U+rVV10 (U = 3 eV on Cu)", "before_relaxation": {"source": "a calculated one from the Alexandria database", "space_group": "C2/m", "cell": {"a": 9.062, "b": 5.238, "c": 8.58, "beta": 115.41}, "sites": [["Cu", "4i", 0.1064, 0, 0.4121], ["Au", "2a", 0, 0, 0], ["F", "4i", 0.1139, 0, 0.6405], ["F", "4i", 0.3215, 0, 0.4825], ["F", "8j", 0.0542, 0.2398, 0.1916]]}}, "values": {"formation_energy_eV_per_atom": -1.359, "energy_above_hull_meV_per_atom": 159, "band_gap_eV": 0.0, "states_at_fermi_level_per_eV_per_atom": 0.17, "unenhanced_sommerfeld_coefficient_mJ_per_K2_per_mol_of_atoms": 0.4, "density_g_per_cm3": 5.57, "volume_Å3_per_atom": 12.91, "magnetic_order": "ferromagnetic", "kind_of_order_is_decided_in_this_method": false, "net_moment_μB_per_formula_unit": 1.0, "formation_energy_with_spin_orbit_eV_per_atom": -1.37, "band_gap_with_spin_orbit_eV": 0.0, "states_at_fermi_level_with_spin_orbit_per_eV_per_atom": 0.2, "dimensions_of_bonding": 1, "is_polar": false, "nearest_neighbours_Å": {"Cu–F": 1.78, "Au–F": 1.92}, "neighbours": {"Cu": "7 F (5 at 1.78 to 2.12 and 2 at 2.57 Å) [distorted CuF₇ pentagonal bipyramid]", "Au": "4 F at 1.92 Å [AuF₄ square, angles 79 to 101°]", "F1": "2 Cu at 1.82 and 1.95 Å (100° apart)", "F2": "3 Cu (1 at 1.78 and 2 at 2.57 Å)", "F3": "1 Au at 1.92 Å and 1 Cu at 2.12 Å (Au–F–Cu 100°)"}, "shortest_distances_of_other_pairs_Å": {"Cu–Cu": 2.89, "Cu–Au": 3.1}, "lowest_mixture_of_other_formulas": [{"formula": "CuF2", "space_group": "P2_1/c", "share_of_atoms": 0.409, "formation_energy_eV_per_atom": -1.88, "structure_is_from": "the Materials Project"}, {"formula": "CuAu2F12", "space_group": "C2/c", "share_of_atoms": 0.341, "formation_energy_eV_per_atom": -1.189, "structure_is_by_analogy": true}, {"formula": "CuAu2F8", "space_group": "P2_1/c", "share_of_atoms": 0.25, "formation_energy_eV_per_atom": -1.372, "structure_is_by_analogy": true}], "energy_above_that_mixture_meV_per_atom": 159}, "notes_on_the_results": {"notes": ["DFT reaches this structure both by itself and after a learned potential has taken the relaxation's first steps. No distortion of lower symmetry was looked for, except any that an order of spins or orbitals brings, so the crystal may be unstable against one.", "The states at the Fermi level are averaged over about 0.1 eV. Its bands overlap so little that this average may be what gives it most of them, so they and the Sommerfeld coefficient are only rough.", "The crystal's relaxation moved far from the starting structure.", "Through its 7 F, Cu shares edges with 3 Cu and 1 Au, and corners with 2 Cu. Through its 4 F, Au shares edges with 2 Cu.", "The strongest bonds, judged by their lengths, form chains, and the shortest contact between those is F–F at 2.51 Å.", "The magnetic order is undecided, since the lowest states are too close to rank with confidence.", "Occupations of the d shells' natural orbitals, out of 1 for each spin, with U = 3 eV on Cu: Cu, majority 0.99 × 4, 0.86 and minority 1.00, 0.99 × 3, 0.29.", "The electrons with a U may settle in several states, and this is the lowest that a search found in this cell.", "It has no gap, as the valence and conduction bands overlap, by at least 0.14 eV.", "With spin–orbit coupling it has no gap, as the valence and conduction bands, of both spins together, overlap by at least 0.11 eV. Without it there is none, as they overlap by at least 0.14 eV. The two overlaps come from different k-points, so a change in them needn't all be the coupling's.", "The crystal comes out as a metal with its U, which suits insulators: a U favours moments, and an order of charges or orbitals that would open a gap can be missed."]}, "run_times": {"relaxation_and_ground_state": ["The learned potential PET-MAD, first guess at the structure, which DFT may not use (11 atoms): 16 s on 4 vCPUs (Intel Xeon).", "Our DFT code, r²SCAN+U+rVV10 single point, 7 runs (11 atoms): from 8 s (192 k-points, light settings) to 11 s (45 k-points, spin-polarised, light settings) on 4 vCPUs, summing to 70 s.", "Our DFT code, r²SCAN+U+rVV10 single point, 24 runs (spin-polarised, light settings): from 7 s (22 atoms, 96 k-points) to 95 s (44 atoms, 48 k-points) on 16 vCPUs, summing to 8.0 min.", "Our DFT code, r²SCAN+U+rVV10 search for the lowest filling of the orbitals, 3 runs (11 atoms, spin-polarised, light settings): from 23 s to 35 s (both of those: 18 k-points) on 4 vCPUs, summing to 92 s.", "Our DFT code, r²SCAN+U+rVV10 relaxation, 8 runs (spin-polarised): from 9 s (11 atoms, 108 k-points, 2 steps) to 72 s (44 atoms, 168 k-points, 2 steps) on 16 vCPUs, summing to 4.0 min.", "Our DFT code, r²SCAN+U+rVV10 single point with band energies, 3 runs (11 atoms, 672 k-points, spin-polarised): from 16 s (bands at 34 k-points) to 47 s (bands at 31 k-points) on 16 vCPUs, summing to 89 s.", "Our DFT code, r²SCAN+U+rVV10 single point with density of states (11 atoms, 144 k-points, 1,152-point k-mesh for the density of states, spin-polarised): 10 s on 16 vCPUs (AMD EPYC).", "Our DFT code, r²SCAN+U+rVV10+SOC single point with density of states (11 atoms, 144 k-points, 1,152-point k-mesh for the density of states): 81 s on 16 vCPUs (Intel Xeon).", "Our DFT code, r²SCAN+U+rVV10+SOC single point with band energies (11 atoms, 144 k-points, bands at 20 k-points): 16 s on 16 vCPUs (AMD EPYC).", "Together these used 4.3 vCPU-hours."]}}